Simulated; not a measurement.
{"formula": "CrSbS3", "space_group": "P2_1/m", "property": "effective masses", "method": {"name": "r²SCAN+rVV10 without spin–orbit coupling or phonons, as the bare bands' conductivity masses, averaged over each edge's carriers at 300 K", "program": "The DFT code and BoltzTraP2 26.3.1", "known_error": "We have no test on magnets, whose masses depend strongly on the functional."}, "notes": ["The layers lie in the ab plane.", "A carrier's mass is the harmonic mean over directions.", "The distance to the next band is the least at one k-point, among the states within 0.1 eV of the edge.", "A density-of-states mass is that of one band with both spins which would hold as many carriers.", "The moments are held in their order, which a real crystal may have lost at 300 K. Another order, even of nearly the same energy, can halve or double a heavy mass.", "Coordinates of k are in the reciprocal axes of the conventional cell.", "The remaining notes are on the crystal's structure and ground state.", "Without a U, the gap in r²SCAN+rVV10 of a compound with moments on an open d shell can be several times too narrow.", "r²SCAN+rVV10 can choose the wrong magnetic order, or give one to a crystal that really has none."], "caution": "Some of these results are doubtful; see the notes after them.", "values": {"electron_mass_mₑ": 0.76, "electron_masses_by_direction_mₑ": {"at 13° from a": 0.62, "along b": 0.76, "at 13° from the normal to the ab plane": 0.99}, "electron_mass_within_layers_mₑ": 0.69, "electron_density_of_states_mass_mₑ": 0.99, "effective_density_of_conduction_states_at_300_K_per_cm3": 2.5e+19, "conduction_bottom_at": "near k = (0, 0.3, 0.5)", "distance_to_the_next_conduction_band_of_its_spin_eV": 0.01, "distance_to_the_conduction_bottom_of_the_other_spin_eV": 0.44, "hole_mass_mₑ": 0.91, "hole_masses_by_direction_mₑ": {"at 15° from [10−1]": 0.82, "at 3° from [101]": 0.9, "along b": 1.0}, "hole_mass_within_layers_mₑ": 0.94, "hole_density_of_states_mass_mₑ": 0.81, "effective_density_of_valence_states_at_300_K_per_cm3": 1.8e+19, "valence_top_at": "near k = (0, 0.03, 0.5)", "distance_to_the_next_valence_band_of_its_spin_eV": 0.96, "distance_to_the_valence_top_of_the_other_spin_eV": 0.08}, "structure": {"cell": {"a": 6.513, "b": 3.62, "c": 9.01, "beta": 90.33}, "sites": [["Cr", "2e", 0.0708, 0.25, 0.1685], ["Sb", "2e", 0.4192, 0.25, 0.8013], ["S", "2e", 0.0751, 0.25, 0.6796], ["S", "2e", 0.3872, 0.25, 0.3366], ["S", "2e", 0.8008, 0.25, 0.9858]], "relaxed_in": "r²SCAN+rVV10", "starting_structure": "a calculated one from the Alexandria database"}, "ground_state": {"method": "r²SCAN+rVV10", "program": "dft", "energy_above_hull_meV_per_atom": 83, "magnetic_order": "ferromagnetic", "kind_of_order_is_decided_in_this_method": false}, "notes_on_the_results": {"notes": ["HSE06 puts the valence top at zone-boundary point k = (0.5, 0, 0), so the holes' masses may differ from these.", "The gap of these bands, 0.40 eV, is well under HSE06's, 0.89, but HSE06 can overstate the gaps of such compounds, so either may be the nearer.", "The real crystal may be a metal, without these band edges.", "The remaining notes are on the crystal's structure and ground state.", "The crystal lies 83 meV per atom above another structure of this formula, one from the Materials Project in space group Pnma.", "The magnetic order is undecided, since the lowest states are too close to rank with confidence.", "The gap depends on the order: in r²SCAN+rVV10 and on the same k-points, another state, with opposed spins and no net moment, has a gap that is 0.20 eV wider."]}, "run_times": {"this_property": ["r²SCAN+rVV10 single point with band energies, 7 runs (10 atoms, 160 k-points, spin-polarised): from 10 s (bands at 14 k-points) to 26 s (bands at 320 k-points) on 16 vCPUs (AMD EPYC), summing to 2.0 min.", "BoltzTraP2, band interpolation and Boltzmann transport (10 atoms, 7 bands, 591 irreducible k-points): 30 s on 4 vCPUs (AMD EPYC).", "Together these used 34 vCPU-minutes."]}}